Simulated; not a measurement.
{"material": "amorphous SiO₂/largely crystalline HfO₂ with an oxide layer of 75% Zr and 25% Ta", "family": "dipole layers between amorphous silica and largely crystalline hafnia", "design": {"dopant": "Zr", "codopant": "Ta", "share": 25}, "added_cations_1e14_per_cm2": {"Ta": 1.81, "Zr": 5.44}, "method": "Learned potentials made this structure. NEP89 quenched the two films, and PET-MAD relaxed them, and then, with every mass set to 25 u, melted the middle of the stack at 5000 K, held it at 3200 K for 4.5 ps, cooled it to 1400 K in 9 ps and then to 100 K, and relaxed it. r²SCAN at 500 eV (PAW, Γ point, dipole correction) then relaxed it for up to 12 steps, towards 0.12 eV/Å. Atoms tagged 0 stayed where the potentials put them, and those tagged 2 moved as one body. The undoped stacks' and crystalline oxides' values were calculated beforehand in the DFT code, with the same PAW files. A threshold shift is the vacuum step of a blank, which is the same stack with a layer of HfO₂, less this stack's.", "check_against_measurements": "This method missed its check: for six elements, differences between mean shifts were 0.32 V off, where 0.25 was allowed and predicting no change gives 0.44. That supports a large change's direction, and not its size. The other quantities are unchecked. No measured shift was compared for Zr.", "limits": "There is no silicon channel, gate metal or fixed charge, and the layer was put at the interface by hand. The potentials have no explicit long-range electrostatics. PET-MAD's energies favour large dipoles more than r²SCAN's do, so it probably exaggerates differences between layers. The slab's free faces can set its gap. The melt's height is fixed by an assumed volume for each oxide, which the added thickness mostly repeats.", "note": "This is one small glass. Its step scatters from glass to glass by 0.6 to 1.2 V, depending on the layer, so only the mean of many is a prediction. A state's shares are as the DFT code divides it among the atoms, and another division would give other shares.", "zero_of_the_shifts": "The blank only adds HfO₂ to HfO₂, which should shift nothing, yet its vacuum step lies 0.26 ± 0.05 V from that of the stack with no layer, for an unknown cause. So the zero of these shifts is unsure by about that much, and those from the blank were mostly more negative than the measured ones. This layer's mean shift is negative from the blank and positive from the stack with no layer, so the calculation doesn't show which way it moves a threshold.", "threshold_shift_of_all_cells_V": {"mean": -0.126, "standard_error": 0.059, "cells": 127, "mean_from_the_stack_with_no_layer": 0.139}, "r2SCAN": {"vacuum_step_hafnia_less_silica_eV": -1.511, "slab_gap_eV": 3.68, "highest_filled_state_shares": {"O": 0.95, "Si": 0.0, "Hf": 0.05, "Zr": 0.0, "Ta": 0.0}, "lowest_empty_state_shares": {"O": 0.37, "Si": 0.0, "Hf": 0.23, "Zr": 0.04, "Ta": 0.36}, "threshold_shift_V": -0.492, "largest_force_left_eV_per_angstrom": 0.12, "dopants": {"Ta": {"effective_coordination_number": 5.47, "oxygen_bond_angstrom": 1.959, "share_of_its_oxygens_on_Si": 0.0, "share_of_its_oxygens_on_Hf": 0.73}, "Zr": {"effective_coordination_number": 4.91, "oxygen_bond_angstrom": 2.056, "share_of_its_oxygens_on_Si": 0.42, "share_of_its_oxygens_on_Hf": 0.5}}, "Si_O_Si_bridges": 42, "oxygens_on_one_Si": 12, "O_O_bonds": 0}, "structure_from_the_learned_potentials": {"cell_angstrom": [10.5, 10.5, 30.0], "elements": "O O Si O Si Si Si O O O O Si O O O O O O O Si O Si O Si O Si Si O O Si O Si O O O O O Si O O Si O Si Si O O Si O O O O Si Si O O O Si O Si O O O O O O O O Si O Si Si O Hf O O Hf O Hf O O Hf O Hf O O O O O Hf Hf O O Hf O O O O Hf O O Hf O O O O O O O Hf Hf O O O O Hf O Hf O Hf Hf O O Hf Hf Hf O O Hf O O Hf O Hf O O O O Hf O Hf O O O O Zr O O Zr O O O O O Zr O O O O O O Zr Zr O Ta Ta O O Zr O", "tags": "0111000110110110100101010110110110111100010001011111101100011000100111012211111112222121122112112121121111221221212222211222112122222111221121211111111111111111111111111", "positions_angstrom": [[1.367, 3.552, 9.117], [0.922, 5.299, 11.013], [6.915, 4.804, 9.614], [5.002, 4.012, 12.824], [2.68, 0.043, 7.322], [1.785, 3.06, 7.621], [7.221, 2.867, 6.006], [4.93, 7.472, 12.536], [9.047, 9.912, 10.991], [1.906, 1.447, 7.554], [7.144, 8.089, 11.167], [6.268, 6.898, 11.808], [5.672, 4.278, 8.709], [3.344, 2.318, 13.929], [4.801, 5.706, 14.733], [3.459, 10.0, 8.668], [2.618, 4.807, 13.652], [0.466, 3.497, 6.696], [2.461, 7.602, 8.648], [3.214, 5.509, 14.977], [6.526, 1.433, 5.605], [3.519, 8.177, 12.236], [8.234, 2.994, 7.358], [7.501, 9.606, 10.7], [9.153, 5.465, 6.628], [5.898, 4.949, 13.845], [5.862, 1.065, 15.82], [6.089, 9.77, 6.839], [8.734, 0.046, 13.819], [7.489, 0.843, 13.059], [8.081, 5.749, 8.946], [10.481, 9.207, 10.899], [10.284, 2.921, 11.045], [5.876, 3.805, 6.219], [1.157, 0.674, 14.137], [2.328, 7.122, 12.189], [6.116, 5.768, 10.677], [1.168, 3.736, 10.71], [10.291, 7.312, 7.941], [7.688, 7.738, 7.416], [4.943, 3.433, 7.529], [0.15, 8.306, 16.666], [8.811, 6.591, 7.749], [9.366, 3.856, 6.476], [3.839, 0.305, 6.174], [3.781, 8.72, 10.757], [5.399, 0.698, 6.571], [2.532, 3.285, 11.541], [8.726, 4.79, 12.085], [7.118, 4.328, 14.742], [3.065, 9.408, 13.217], [0.831, 6.53, 12.047], [8.746, 3.329, 11.437], [5.242, 8.067, 8.628], [7.662, 3.491, 10.225], [0.182, 6.178, 13.464], [3.756, 8.474, 9.2], [8.5, 3.417, 5.086], [6.584, 8.789, 8.006], [6.762, 0.058, 11.819], [10.38, 7.67, 11.366], [1.533, 9.385, 7.025], [3.312, 3.668, 7.319], [7.314, 9.8, 9.055], [6.556, 1.168, 14.339], [0.505, 9.265, 9.418], [5.182, 1.82, 7.761], [1.497, 9.877, 13.237], [8.157, 2.178, 12.449], [3.378, 3.556, 12.923], [1.046, 8.33, 8.204], [1.021, 10.115, 11.73], [8.394, 9.602, 23.379], [4.896, 0.538, 24.907], [9.681, 9.623, 19.137], [2.977, 8.636, 20.517], [6.416, 0.986, 20.026], [4.32, 3.716, 17.577], [8.346, 9.314, 21.269], [4.196, 5.374, 18.8], [9.991, 8.292, 20.661], [10.142, 5.47, 23.098], [1.39, 4.351, 23.383], [3.144, 0.214, 23.095], [3.143, 5.461, 23.089], [7.062, 3.689, 18.911], [10.144, 0.219, 23.087], [6.706, 8.482, 18.918], [7.482, 3.935, 16.791], [6.644, 6.937, 24.48], [1.392, 0.536, 24.908], [8.423, 3.81, 21.164], [5.72, 6.596, 18.208], [1.39, 2.978, 24.858], [4.956, 4.271, 21.314], [9.945, 3.502, 14.004], [4.889, 2.98, 24.862], [6.335, 2.88, 20.579], [3.142, 2.936, 22.901], [6.854, 6.119, 13.132], [6.843, 7.972, 20.915], [8.391, 5.79, 24.914], [2.233, 3.718, 18.88], [4.396, 2.677, 19.517], [8.546, 6.781, 21.224], [1.263, 9.263, 21.293], [10.143, 8.193, 22.901], [6.643, 8.191, 22.897], [8.389, 5.379, 19.765], [10.144, 6.94, 24.486], [4.893, 5.788, 24.903], [9.524, 4.752, 16.326], [10.144, 2.943, 22.9], [2.813, 6.727, 20.509], [3.144, 6.935, 24.476], [3.143, 8.187, 22.893], [10.145, 1.686, 24.481], [6.645, 0.218, 23.09], [6.644, 1.684, 24.485], [5.66, 10.161, 18.797], [1.562, 1.79, 20.748], [8.395, 0.536, 24.907], [1.393, 9.601, 23.379], [3.144, 1.684, 24.486], [0.016, 3.076, 20.771], [4.28, 8.041, 17.91], [8.393, 8.232, 24.853], [3.2, 4.832, 20.478], [4.893, 8.229, 24.851], [8.395, 2.978, 24.855], [4.893, 4.346, 23.382], [6.644, 5.466, 23.091], [8.394, 4.353, 23.385], [6.438, 0.16, 17.056], [1.129, 6.015, 17.332], [9.791, 0.051, 16.314], [1.396, 8.23, 24.852], [4.895, 9.6, 23.379], [4.987, 8.994, 21.025], [9.668, 6.622, 17.138], [1.396, 5.789, 24.909], [1.619, 8.667, 18.837], [6.638, 2.939, 22.904], [9.988, 3.966, 19.015], [9.842, 1.842, 14.947], [9.817, 6.828, 19.175], [0.587, 8.71, 13.882], [9.044, 5.243, 13.981], [0.973, 2.484, 16.023], [7.803, 5.96, 17.813], [3.252, 1.927, 17.344], [3.617, 10.478, 19.371], [5.702, 5.06, 16.92], [2.431, 7.936, 17.028], [6.428, 6.17, 20.042], [2.103, 9.89, 16.563], [5.749, 2.592, 16.482], [0.969, 1.235, 18.385], [4.455, 0.368, 15.509], [8.473, 2.325, 16.265], [9.538, 8.987, 14.975], [0.882, 4.026, 17.327], [2.957, 4.454, 16.242], [2.707, 1.646, 19.241], [0.39, 10.038, 17.812], [2.695, 6.978, 15.315], [1.273, 4.447, 21.266], [2.691, 1.216, 15.465], [8.711, 7.205, 15.308]]}, "structure_after_r2SCAN": {"cell_angstrom": [10.5, 10.5, 30.0], "elements": "O O Si O Si Si Si O O O O Si O O O O O O O Si O Si O Si O Si Si O O Si O Si O O O O O Si O O Si O Si Si O O Si O O O O Si Si O O O Si O Si O O O O O O O O Si O Si Si O Hf O O Hf O Hf O O Hf O Hf O O O O O Hf Hf O O Hf O O O O Hf O O Hf O O O O O O O Hf Hf O O O O Hf O Hf O Hf Hf O O Hf Hf Hf O O Hf O O Hf O Hf O O O O Hf O Hf O O O O Zr O O Zr O O O O O Zr O O O O O O Zr Zr O Ta Ta O O Zr O", "tags": "0111000110110110100101010110110110111100010001011111101100011000100111012211111112222121122112112121121111221221212222211222112122222111221121211111111111111111111111111", "positions_angstrom": [[1.367, 3.552, 9.117], [0.93, 5.27, 11.012], [6.93, 4.784, 9.615], [5.015, 3.965, 12.893], [2.68, 0.043, 7.322], [1.785, 3.06, 7.621], [7.221, 2.867, 6.006], [4.944, 7.44, 12.532], [9.054, 9.861, 10.994], [1.906, 1.447, 7.554], [7.158, 8.038, 11.16], [6.285, 6.852, 11.826], [5.672, 4.278, 8.709], [3.336, 2.254, 13.97], [4.826, 5.656, 14.805], [3.459, 10.0, 8.668], [2.636, 4.745, 13.733], [0.466, 3.497, 6.696], [2.461, 7.602, 8.648], [3.243, 5.437, 15.058], [6.526, 1.433, 5.605], [3.528, 8.136, 12.242], [8.234, 2.994, 7.358], [7.508, 9.567, 10.71], [9.153, 5.465, 6.628], [5.919, 4.913, 13.9], [5.911, 1.016, 15.885], [6.089, 9.77, 6.839], [8.798, 0.002, 13.864], [7.538, 0.779, 13.1], [8.081, 5.749, 8.946], [10.498, 9.183, 10.909], [10.302, 2.892, 11.063], [5.876, 3.805, 6.219], [1.181, 0.592, 14.224], [2.357, 7.057, 12.216], [6.136, 5.714, 10.706], [1.186, 3.707, 10.722], [10.291, 7.312, 7.941], [7.688, 7.738, 7.416], [4.943, 3.433, 7.529], [0.185, 8.223, 16.742], [8.811, 6.591, 7.749], [9.366, 3.856, 6.476], [3.839, 0.305, 6.174], [3.756, 8.698, 10.762], [5.399, 0.698, 6.571], [2.54, 3.27, 11.579], [8.722, 4.712, 12.159], [7.139, 4.303, 14.813], [3.073, 9.355, 13.237], [0.851, 6.489, 12.06], [8.756, 3.279, 11.451], [5.242, 8.067, 8.628], [7.695, 3.479, 10.221], [0.195, 6.111, 13.469], [3.756, 8.474, 9.2], [8.5, 3.417, 5.086], [6.584, 8.789, 8.006], [6.785, -0.021, 11.879], [10.424, 7.643, 11.373], [1.533, 9.385, 7.025], [3.312, 3.668, 7.319], [7.314, 9.8, 9.055], [6.636, 1.112, 14.412], [0.505, 9.265, 9.418], [5.182, 1.82, 7.761], [1.504, 9.819, 13.284], [8.154, 2.105, 12.424], [3.386, 3.503, 12.976], [1.046, 8.33, 8.204], [1.015, 10.08, 11.781], [8.4, 9.479, 23.506], [4.902, 0.415, 25.033], [9.713, 9.516, 19.222], [2.993, 8.547, 20.615], [6.465, 0.928, 20.129], [4.358, 3.646, 17.665], [8.359, 9.226, 21.386], [4.245, 5.276, 18.92], [9.998, 8.2, 20.776], [10.147, 5.347, 23.225], [1.395, 4.228, 23.51], [3.15, 0.091, 23.222], [3.148, 5.338, 23.215], [7.096, 3.623, 19.004], [10.15, 0.096, 23.214], [6.716, 8.422, 19.044], [7.512, 3.887, 16.878], [6.649, 6.814, 24.607], [1.397, 0.413, 25.034], [8.421, 3.732, 21.283], [5.74, 6.52, 18.317], [1.395, 2.855, 24.984], [4.961, 4.176, 21.43], [9.926, 3.399, 14.072], [4.894, 2.857, 24.988], [6.369, 2.815, 20.683], [3.147, 2.813, 23.028], [6.856, 6.085, 13.168], [6.85, 7.889, 21.039], [8.396, 5.667, 25.04], [2.28, 3.641, 18.973], [4.437, 2.584, 19.605], [8.563, 6.694, 21.34], [1.272, 9.143, 21.405], [10.148, 8.07, 23.027], [6.648, 8.068, 23.024], [8.418, 5.306, 19.874], [10.149, 6.817, 24.612], [4.898, 5.665, 25.029], [9.569, 4.683, 16.424], [10.15, 2.82, 23.026], [2.848, 6.64, 20.612], [3.149, 6.812, 24.603], [3.148, 8.064, 23.019], [10.15, 1.563, 24.608], [6.65, 0.096, 23.216], [6.649, 1.561, 24.612], [5.697, 10.105, 18.903], [1.57, 1.709, 20.814], [8.4, 0.413, 25.034], [1.398, 9.478, 23.506], [3.149, 1.562, 24.612], [0.014, 2.98, 20.896], [4.299, 7.949, 18.009], [8.398, 8.109, 24.98], [3.214, 4.745, 20.586], [4.898, 8.106, 24.977], [8.4, 2.855, 24.982], [4.898, 4.224, 23.509], [6.649, 5.343, 23.218], [8.399, 4.23, 23.512], [6.437, 0.107, 17.145], [1.162, 5.943, 17.443], [9.811, -0.042, 16.392], [1.401, 8.107, 24.978], [4.9, 9.478, 23.506], [4.993, 8.905, 21.163], [9.701, 6.546, 17.24], [1.401, 5.666, 25.036], [1.666, 8.603, 18.915], [6.644, 2.816, 23.031], [10.026, 3.89, 19.141], [9.865, 1.767, 15.065], [9.851, 6.744, 19.284], [0.611, 8.635, 13.927], [9.082, 5.165, 14.043], [0.998, 2.432, 16.108], [7.837, 5.899, 17.91], [3.298, 1.856, 17.428], [3.658, 10.401, 19.484], [5.727, 5.002, 17.008], [2.46, 7.871, 17.108], [6.458, 6.096, 20.149], [2.134, 9.818, 16.627], [5.791, 2.542, 16.541], [1.025, 1.13, 18.448], [4.498, 0.344, 15.542], [8.495, 2.263, 16.374], [9.575, 8.903, 15.034], [0.913, 3.96, 17.436], [2.998, 4.388, 16.328], [2.746, 1.566, 19.327], [0.413, 9.948, 17.894], [2.704, 6.896, 15.403], [1.283, 4.34, 21.385], [2.72, 1.156, 15.54], [8.778, 7.11, 15.376]]}, "run_times": ["melt and quench of 2 cells with the learned potential PET-MAD, 64 runs (169 atoms): 3,575 to 5,745 s each on 4 vCPUs (AMD EPYC).", "r²SCAN relaxation, 128 runs (169 atoms): 101 to 1,097 s each on 16 vCPUs (AMD EPYC, Intel Xeon).", "HSE06 single point, 4 runs (169 atoms): 649 to 826 s each on 16 vCPUs (AMD EPYC, Intel Xeon)."]}